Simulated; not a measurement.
{"formula": "LiCO2Br", "space_group": "Pmmn", "property": "orbital make-up of the electronic states", "method": {"name": "r²SCAN+rVV10, with Löwdin's projections of the states", "program": "our DFT code", "known_error": "In our tests on 61 crystals, our DFT code and VASP agreed within 0.05 eV on a centre and 1 point on a share nine times in ten, but another choice of orbitals often changes a share by 10 to 60% of itself, and typically moves a centre by 0.1 eV, or by 0.3 for an early metal's d and 0.7 for a metal's p."}, "notes": ["Our DFT code projects the states on free atoms' orbitals, made orthogonal by Löwdin's method, and our own script averages over energy, so counts and shares are approximate.", "A shell's centre is the mean energy of the middle 80% of its filled states, over all its element's atoms, and its marks are the means around their 10% and 90% points. Its count includes its share of the bonds, so a formally empty shell has one too.", "What a shell has below the lowest energy that is counted, as in the 2s bands of N, O and F, is left out, so its count can be short.", "Energies are from the valence-band top, and states are counted down to −12 eV. A shell may have gaps between its marks, so its centre is a mean and needn't be a level. Weight in a distant band can pull a mark far out, and the centre too.", "The shares of the highest filled and the lowest empty state are means over any states that are degenerate with them. Those within 0.3 eV can differ, since a flatter band nearby can outweigh that state.", "These states are calculated without spin–orbit coupling, which would split Br 4p.", "The remaining notes are on the crystal's structure and ground state.", "The gap in r²SCAN+rVV10 is typically 20 to 30% too narrow, by our tests."], "caution": "Some of these results are doubtful; see the notes after them.", "values": {"filled_shells": {"C 2p": {"electrons_per_atom": 1.7, "centre_eV": -7.07, "lower_mark_eV": -7.4, "upper_mark_eV": -6.8}, "O 2p": {"electrons_per_atom": 4.5, "centre_eV": -5.64, "lower_mark_eV": -8.5, "upper_mark_eV": -3.2}, "Br 4p": {"electrons_per_atom": 5.8, "centre_eV": -0.79, "lower_mark_eV": -1.7, "upper_mark_eV": -0.1}}, "shares_within_0.3_eV_of_the_valence_band_top_percent": {"Br 4p": 98, "O 2p": 1, "the rest": 1}, "shares_within_0.3_eV_of_the_conduction_band_bottom_percent": {"O 2p": 6, "C 2p": 2, "Br 4p": 2, "the rest": 90}, "shares_of_the_highest_filled_state_percent": {"Br 4p": 99}, "shares_of_the_lowest_empty_state_percent": {"O 2p": 5, "C 2p": 1, "Br 4p": 1, "the rest": 93}}, "structure": {"origin_choice": 2, "cell": {"a": 4.983, "b": 5.242, "c": 6.595}, "sites": [["Li", "2a", 0.25, 0.25, 0.1072], ["C", "2b", 0.25, 0.75, 0.6142], ["O", "4f", 0.5173, 0.25, 0.3862], ["Br", "2b", 0.25, 0.75, 0.0997]], "relaxed_in": "r²SCAN+rVV10", "starting_structure": "a calculated one from the Alexandria database"}, "ground_state": {"method": "r²SCAN+rVV10", "program": "our DFT code", "energy_above_hull_meV_per_atom": 47, "magnetic_order": "none"}, "notes_on_the_results": {"notes": ["The rest of the states lies in shells that aren't named, such as most elements' outer s, or in no orbital, as between the atoms. At the conduction-band bottom it is so large that the named shells are a poor description. Most metals' empty p shells aren't projected on, so their neighbours' counts and shares take in part of that weight.", "The remaining notes are on the crystal's structure and ground state.", "The crystal's relaxation began in space group P2_1/m with 10 atoms in the primitive cell, and ended within 0.03 Å of the higher symmetry of space group Pmmn."]}, "run_times": {"this_property": ["Our DFT code, r²SCAN+rVV10 single point with density of states (10 atoms, 100 k-points, 1,089-point k-mesh for the density of states): 8 s on 16 vCPUs (AMD EPYC)."]}}